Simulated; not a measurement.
{"formula": "YbPdIn2", "space_group": "Cmcm", "property": "dilute substitutional solute", "of": {"solute": "As"}, "method": {"name": "r²SCAN supercell, relaxed in a fixed cell and corrected for its strain", "program": "dft", "known_error": "In pure non-magnetic metals, plain r²SCAN missed 22 measured heats of solution by 0.13 eV on average and up to 0.5, 32 changes of volume by 0.6 Å³ and up to 3.8, with transition metals' the worst, and 18 bindings with a vacancy by 0.07 eV and up to 0.2, and all three heats at saturation were 0.3 to 0.7 eV too high; no compound was checked."}, "notes": ["One atom of As took the place of one of In or Pd or Yb in a supercell of 48 atoms that repeats every 10.3 Å, and the atoms were relaxed in the fixed cell. Each of three unlike sites was calculated.", "The values leave out spin–orbit coupling.", "The remaining notes are on the crystal's structure and ground state.", "r²SCAN binds trivalent Yb too weakly, by about 0.6 eV for each Yb atom beyond its usual error, and divalent YbCl₂ by 0.4, in our tests against measurement. It also puts Yb's filled 4f levels too high, which narrows the gap of a compound of divalent Yb or closes it."], "caution": "Some of these results are doubtful; see the notes after them.", "values": {"replaces": "In", "heat_of_solution_from_its_element_eV": -0.39, "chemical_potential_of_the_replaced_atom_for_that_heat_from_its_element_eV": -0.42, "heat_of_solution_at_saturation_eV": 1.4, "change_of_volume_Å3_per_solute_atom": -6.4}, "structure": {"cell": {"a": 4.442, "b": 10.342, "c": 7.767}, "sites": [["Yb", "4c", 0, 0.0681, 0.25], ["Pd", "4c", 0, 0.784, 0.25], ["In", "8f", 0, 0.3576, 0.0519]], "relaxed_in": "r²SCAN", "starting_structure": "a calculated one from the Materials Project"}, "ground_state": {"method": "r²SCAN", "program": "dft", "energy_above_hull_meV_per_atom": 0, "magnetic_order": "none"}, "notes_on_the_results": {"notes": ["Its heat of solution on In is −0.39 eV, counted from black As (space group Cmce, not its usual form), so dissolving it gives off heat. That is for the growth of the host that favours the solute most, with a chemical potential, counted from the element at 0 K, of −0.42 eV for In, in equilibrium with solid YbPdIn (structure by analogy). The heat would be −0.31 eV on Pd and 0.67 eV on Yb, in the growth that favours each. So those differences needn't be site preferences. The As prefers the site of In to that of Pd by 0.45 eV where the host is grown poorest in In, the site of Pd to that of In by 0.14 eV where it is poorest in Pd, and the site of Pd to that of In by 0.05 eV where it is poorest in Yb. At saturation the heat on In is 1.40 eV, with chemical potentials, counted from the elements at 0 K, of −1.76 eV for As and −0.39 eV for In, in equilibrium with solid Yb₂Pd₄In₅ (structure by analogy), solid Yb₄As₃ from the Materials Project and solid Pd₂In₃ from the Materials Project. That heat depends on how stable solid Yb₂Pd₄In₅ really is, for which only a predicted structure was used. The higher the heat at saturation, the less dissolves.", "With the As on In, relaxing moves the nearest atoms: 3 Pd by 0.14 Å inwards; 4 In by 0.08 Å outwards on average. The As ends 0.20 Å off the site, and as nearest neighbours has 3 Pd at 2.70 to 2.75 Å, 4 In at 2.95 to 3.48 Å and 5 Yb at 3.10 to 3.45 Å. By the cell's stress and the host's bulk modulus, each atom of As would shrink the crystal by 6.4 Å³, or 29% of a mean atom's volume. This state has no moments, and no run started with one on the solute.", "On Pd the As would change the volume by +6.8 Å³, and has 3 Yb at 2.92 to 3.15 Å and 6 In at 2.94 Å. On Yb it would change the volume by −3.3 Å³, ends 0.82 Å off the site, and has 1 Pd at 2.57 Å and 2 In at 2.93 Å.", "No site between the atoms was calculated. Each cell was relaxed again after the As had been pushed 0.3 Å off its place, so that no symmetry could hold it. That lowered the cell's energy by 0.07 eV for the lone As on Yb, and the results above are for that form. A lower form may still have been missed. Zero-point motion and the entropy of vibrations are left out.", "The remaining notes are on the crystal's structure and ground state.", "Learned potentials relaxed some other structures of this formula and put them higher, and DFT didn't calculate them, so one may still be lower.", "Spin–orbit coupling takes the ground state's density of states at the Fermi level from 0.73 to 1.71 per eV per atom. So large a change may come from a sharp peak, and is then unreliable."]}, "run_times": {"this_property": ["Choice of a supercell: 3 s on 16 vCPUs (AMD EPYC).", "r²SCAN single point, 11 runs: from 8 s (8 atoms, 864 k-points) to 6.1 min (48 atoms, 144 k-points) on 16 vCPUs, summing to 28 min.", "r²SCAN relaxation in a fixed cell, 10 runs (48 atoms, 3×3×3 k-mesh): from 45 s to 4.7 min (both of those: 5 steps) on 16 vCPUs, summing to 23 min.", "Together these used 14 vCPU-hours.", "Its runs, timed or not, include those on the perfect crystal, but not any shared ones behind its elements' energies and its competing phases."]}}